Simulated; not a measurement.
{"series": "Capture at the levels of Ag_Ga in β-Ga₂O₃", "what_changes": "the charge", "about": "These values are gathered from the members' own records, and the series may have further members that aren't given here. A pair of members is compared in the methods that have both. The methods disagree on it if two put it in opposite orders, each by more than any stated margin, and it's otherwise too close to tell if one is within that margin. Signs are counted likewise. A percentage is null where the mean size is within the margin. Agreement between methods doesn't show that they're right.", "quantities": [{"quantity": "the level above the valence band, in eV", "methods_and_checks": ["DFT, in supercells of 120 to 224 sites, with the screened hybrid HSE06, r²SCAN with 1/ε∞ of exact exchange (DD-r²SCAN), the middle-range hybrid HISS and plain r²SCAN. Each has its own band edges and its own curves, along the line between the two charges' minima. A small v is a vacancy. HSE06's levels passed their lab check, missing 55 measured ones, mostly in Si, Ge and GaN, by 0.13 eV on average (10% of the gap), while HISS's and r²SCAN's failed it. HSE06's differences within a host missed by 0.14 eV, nearly their own mean size, its only three in oxides were about 0.4 eV too shallow, and no gate oxide or silicon nitride was checked."], "members": [{"member": "(+2/+1)", "note": "It lies on site 2 of Ga's 2 kinds (6 O at a mean 2.00 Å in the crystal). Its own record has further notes. It's outside the gap in r²SCAN.", "HSE06": 0.35, "DD-r²SCAN": 0.8, "HISS": 0.65, "r²SCAN": -0.14}, {"member": "(+1/0)", "note": "It lies on site 2 of Ga's 2 kinds (6 O at a mean 2.00 Å in the crystal).", "HSE06": 1.05, "DD-r²SCAN": 1.46, "HISS": 1.36, "r²SCAN": 0.49}, {"member": "(0/-1)", "note": "It lies on site 2 of Ga's 2 kinds (6 O at a mean 2.00 Å in the crystal).", "HSE06": 2.29, "DD-r²SCAN": 2.89, "HISS": 2.66, "r²SCAN": 1.74}, {"member": "(-1/-2)", "note": "It lies on site 2 of Ga's 2 kinds (6 O at a mean 2.00 Å in the crystal).", "HSE06": 3.41, "DD-r²SCAN": 4.1, "HISS": 4.03, "r²SCAN": 2.69}], "agreement": {"margin": 0.03, "all methods": {"on_each_member's_sign": {"agree": 3}, "on_each_pair's_order": {"agree": 6, "disagree": 0}}, "DD-r²SCAN against HSE06": {"on_each_member's_sign": {"agree": 4, "disagree": 0}, "on_each_pair's_order": {"agree": 6, "disagree": 0}, "mean_difference": 0.537, "mean_absolute_difference_as_percent_of_the_mean_size": 30.3, "mean_absolute_difference_in_changes_between_members_as_percent_of_their_mean_size": 9.5}, "HISS against HSE06": {"on_each_member's_sign": {"agree": 4, "disagree": 0}, "on_each_pair's_order": {"agree": 6, "disagree": 0}, "mean_difference": 0.4, "mean_absolute_difference_as_percent_of_the_mean_size": 22.5, "mean_absolute_difference_in_changes_between_members_as_percent_of_their_mean_size": 9.8}, "r²SCAN against HSE06": {"on_each_member's_sign": {"agree": 3}, "on_each_pair's_order": {"agree": 6, "disagree": 0}, "mean_difference": -0.58, "mean_absolute_difference_as_percent_of_the_mean_size": 32.7, "mean_absolute_difference_in_changes_between_members_as_percent_of_their_mean_size": 6.7}}}, {"quantity": "the mean of the two charges' relaxation energies, in eV", "methods_and_checks": ["DFT, in supercells of 120 to 224 sites, with the screened hybrid HSE06, r²SCAN with 1/ε∞ of exact exchange (DD-r²SCAN), the middle-range hybrid HISS and plain r²SCAN. Each has its own band edges and its own curves, along the line between the two charges' minima. A small v is a vacancy. These missed their lab check: 20 in HSE06, mostly in GaN, were too large by 0.17 eV on average (53% of their mean), as an offset and not a factor, though changes within a host were good to 28%."], "members": [{"member": "(+2/+1)", "note": "It lies on site 2 of Ga's 2 kinds (6 O at a mean 2.00 Å in the crystal). Its own record has further notes. r²SCAN's rests on an extended curve.", "DD-r²SCAN": 1.04, "HISS": 1.12}, {"member": "(+1/0)", "note": "It lies on site 2 of Ga's 2 kinds (6 O at a mean 2.00 Å in the crystal).", "HSE06": 0.97, "DD-r²SCAN": 1.03, "HISS": 1.1, "r²SCAN": 0.78}, {"member": "(0/-1)", "note": "It lies on site 2 of Ga's 2 kinds (6 O at a mean 2.00 Å in the crystal).", "DD-r²SCAN": 1.06, "HISS": 1.11, "r²SCAN": 0.9}, {"member": "(-1/-2)", "note": "It lies on site 2 of Ga's 2 kinds (6 O at a mean 2.00 Å in the crystal).", "HSE06": 1.29, "DD-r²SCAN": 1.35, "HISS": 1.41, "r²SCAN": 1.12}]}, {"quantity": "the classical barrier to capturing an electron, in eV, where the level is in the gap and the curves give one under 2.5", "methods_and_checks": ["DFT, in supercells of 120 to 224 sites, with the screened hybrid HSE06, r²SCAN with 1/ε∞ of exact exchange (DD-r²SCAN), the middle-range hybrid HISS and plain r²SCAN. Each has its own band edges and its own curves, along the line between the two charges' minima. A small v is a vacancy. These missed their lab check: half of 16 in HSE06 were 0.12 to 2.3 eV where the measured activation energy is under 0.09, so a high one doesn't show that the real capture is slow."], "members": [{"member": "(+2/+1)", "note": "It lies on site 2 of Ga's 2 kinds (6 O at a mean 2.00 Å in the crystal). Its own record has further notes. HSE06's is over 2.5."}, {"member": "(+1/0)", "note": "It lies on site 2 of Ga's 2 kinds (6 O at a mean 2.00 Å in the crystal)."}, {"member": "(0/-1)", "note": "It lies on site 2 of Ga's 2 kinds (6 O at a mean 2.00 Å in the crystal). HSE06's, DD-r²SCAN's, HISS's and r²SCAN's rest on an extended curve.", "r²SCAN": 0.04}, {"member": "(-1/-2)", "note": "It lies on site 2 of Ga's 2 kinds (6 O at a mean 2.00 Å in the crystal).", "HSE06": 0.05, "DD-r²SCAN": 0.0, "HISS": 0.0}]}, {"quantity": "the classical barrier to capturing a hole, in eV, where the level is in the gap and the curves give one under 2.5", "methods_and_checks": ["DFT, in supercells of 120 to 224 sites, with the screened hybrid HSE06, r²SCAN with 1/ε∞ of exact exchange (DD-r²SCAN), the middle-range hybrid HISS and plain r²SCAN. Each has its own band edges and its own curves, along the line between the two charges' minima. A small v is a vacancy. These missed their lab check: half of 16 in HSE06 were 0.12 to 2.3 eV where the measured activation energy is under 0.09, so a high one doesn't show that the real capture is slow."], "members": [{"member": "(+2/+1)", "note": "It lies on site 2 of Ga's 2 kinds (6 O at a mean 2.00 Å in the crystal). Its own record has further notes.", "HSE06": 0.09, "DD-r²SCAN": 0.01, "HISS": 0.05}, {"member": "(+1/0)", "note": "It lies on site 2 of Ga's 2 kinds (6 O at a mean 2.00 Å in the crystal). HSE06's, DD-r²SCAN's and HISS's rest on an extended curve.", "HSE06": 0.01, "HISS": 0.04, "r²SCAN": 0.02}, {"member": "(0/-1)", "note": "It lies on site 2 of Ga's 2 kinds (6 O at a mean 2.00 Å in the crystal). r²SCAN's rests on an extended curve."}, {"member": "(-1/-2)", "note": "It lies on site 2 of Ga's 2 kinds (6 O at a mean 2.00 Å in the crystal). HSE06's, DD-r²SCAN's and HISS's rest on an extended curve."}]}]}